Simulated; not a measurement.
{"formula": "Cu2MgMn4(PO4)6", "space_group": "P1", "property": "band gap and magnetic moments under pressure", "method": {"name": "r²SCAN+U (U = 1.7 eV on Mn), from cells of slightly less and more volume with the shape and atoms relaxed, at 0 K", "program": "dft", "known_error": "In our tests of r²SCAN on nine mostly stiff crystals without moments, the gap's dE/d ln V was on average 1.0 eV from the measured one and its dE/dP 7 meV per GPa, though a soft crystal's error per GPa can be many times that, and those tests say nothing of a magnet's slopes."}, "notes": ["The remaining notes are on the crystal's structure and ground state.", "r²SCAN binds monovalent Cu in oxides too weakly against divalent Cu and the metal, by about 0.1 eV for each Cu atom in our test against measurement. So it makes Cu₂O unstable against CuO and Cu, though the real one is stable.", "r²SCAN+U can choose the wrong magnetic order, or give one to a crystal that really has none."], "caution": "Some of these results are doubtful; see the notes after them.", "values": {"gap_slope_with_pressure_meV_per_GPa": null, "gap_slope_with_log_volume_eV": null, "least_direct_gap_slope_with_log_volume_eV": null, "log_moment_slope_with_log_volume": 0.12, "hydrostatic_bulk_modulus_GPa": 83.5}, "structure": {"cell": {"a": 8.131, "b": 8.13, "c": 8.66, "alpha": 112.26, "beta": 97.91, "gamma": 116.61}, "sites": [["Cu", "1a", 0.0017, -0.0049, 0.0039], ["Cu", "1a", 0.4923, 0.9973, 0.5113], ["Mg", "1a", 0.605, 0.8876, 0.1121], ["Mn", "1a", 0.1063, 0.6637, 0.8303], ["Mn", "1a", 0.3566, 0.2887, 0.6784], ["Mn", "1a", 0.6302, 0.694, 0.344], ["Mn", "1a", 0.8847, 0.3354, 0.1976], ["P", "1a", 0.0695, 0.787, 0.5405], ["P", "1a", 0.2213, 0.4399, 0.0264], ["P", "1a", 0.453, 0.1967, 0.2525], ["P", "1a", 0.53, 0.7657, 0.7527], ["P", "1a", 0.7565, 0.5493, 0.9849], ["P", "1a", 0.9214, 0.2021, 0.4798], ["O", "1a", 0.0746, 0.8156, 0.7275], ["O", "1a", 0.0805, 0.2958, 0.089], ["O", "1a", 0.0771, 0.5986, 0.4252], ["O", "1a", 0.0961, 0.2022, 0.5617], ["O", "1a", 0.1062, 0.5046, -0.0639], ["O", "1a", 0.2503, 0.0313, 0.1006], ["O", "1a", 0.2642, 0.9855, 0.5725], ["O", "1a", 0.2932, 0.3216, 0.9082], ["O", "1a", 0.3836, 0.7666, 0.8521], ["O", "1a", 0.3962, 0.6553, 0.196], ["O", "1a", 0.4614, 0.1674, 0.4177], ["O", "1a", 0.4927, 0.5446, 0.6686], ["O", "1a", 0.5031, 0.4192, 0.3026], ["O", "1a", 0.5261, 0.8304, 0.6092], ["O", "1a", 0.5961, 0.3434, 0.8106], ["O", "1a", 0.6054, 0.159, 0.179], ["O", "1a", 0.6856, 0.6822, 0.0952], ["O", "1a", 0.7302, 0.9284, 0.9188], ["O", "1a", 0.7144, 0.9928, 0.425], ["O", "1a", 0.8481, 0.4882, 0.1002], ["O", "1a", 0.8894, 0.7824, 0.4567], ["O", "1a", 0.9094, 0.6943, 0.9309], ["O", "1a", 0.9147, 0.1676, 0.2872], ["O", "1a", 0.9092, 0.3848, 0.5927]], "relaxed_in": "r²SCAN+U (U = 1.7 eV on Mn)", "starting_structure": "a calculated one from the Materials Project"}, "ground_state": {"method": "r²SCAN+U", "program": "dft", "energy_above_hull_meV_per_atom": 61, "band_gap_eV": 1.12, "magnetic_order": "ferrimagnetic"}, "notes_on_the_results": {"notes": ["With 2% less and more volume (steps of 0.02 in ln V), and the shape and atoms relaxed, in the same magnetic order, the pressure changes by +1.79 and −1.55 GPa, which is a bulk modulus of 83.5 GPa. Each 1% of volume changes a by 0.32%, b by 0.24% and c by 0.41%, and the angles too.", "The r²SCAN+U gap changes by −19 meV when squeezed and by +6 meV when stretched. Those make no single slope. The squeezed side alone gives a dE/d ln V of 0.96 eV and the stretched side 0.30, and neither counts as a result.", "The least direct gap changes by −9 meV when squeezed and by −26 meV when stretched. Those make no single slope. The squeezed side alone gives a dE/d ln V of 0.47 eV and the stretched side −1.28, and neither counts as a result.", "The integral of the spin density's size, which is 0.50 μB per atom, changes by −0.24% when squeezed and by +0.25% when stretched, so d ln m/d ln V is 0.12. The net moment doesn't change.", "The remaining notes are on the crystal's structure and ground state.", "The crystal's relaxation moved far from the starting structure.", "The crystal has moments on Cu, which has no U, and in our tests on such compounds the gap in r²SCAN+U was typically a third of HSE06's."]}, "run_times": {"this_property": ["r²SCAN+U relaxation in a fixed cell, 11 runs (37 atoms, 120 k-points, spin-polarised): from 5.2 min (3 steps) to 13 min (6 steps) on 16 vCPUs (Intel Xeon), summing to 93 min.", "r²SCAN+U single point with band energies, 3 runs (37 atoms, 120 k-points, bands at 50 k-points, spin-polarised): 2.9 to 3.6 min each on 16 vCPUs (Intel Xeon), summing to 9.7 min.", "Together these used 27 vCPU-hours."]}}